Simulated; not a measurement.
{"formula": "KGdPdO3", "space_group": "C2/m", "property": "band gap", "method": {"name": "HSE06, without phonons or spin–orbit coupling", "program": "dft", "known_error": "We have no test on such crystals, and in our tests on nine compounds of Pd, Pt or Ir without moments, none an oxide, fluoride or chloride, HSE06 missed the measured gap by 0.3 eV on average, either way."}, "notes": ["HSE06 with spin–orbit coupling isn't set up here for magnets.", "Coordinates of k are in the reciprocal axes of the conventional cell.", "The remaining notes are on the crystal's structure and ground state.", "r²SCAN can choose the wrong magnetic order, or give one to a crystal that really has none."], "structure": {"cell": {"a": 13.033, "b": 3.908, "c": 7.337, "beta": 104.48}, "sites": [["K", "4i", 0.1436, 0, 0.0635], ["Gd", "4i", 0.15, 0, 0.5768], ["Pd", "4i", 0.4929, 0, 0.7245], ["O", "4i", 0.0064, 0, 0.3115], ["O", "4i", 0.3293, 0, 0.6319], ["O", "4i", 0.3471, 0, 0.2268]], "relaxed_in": "r²SCAN", "starting_structure": "a measured one from the Crystallography Open Database"}, "values": {"band_gap_eV": 2.43, "gap_type": "indirect", "valence_top_at": "zone-boundary point k = (0.5, 0.5, 0)", "conduction_bottom_at": "zone-boundary point k = (1, 0, 0)", "least_direct_gap_eV": 2.71, "least_direct_gap_at": "zone-boundary point k = (1, 0, 0)", "band_gap_with_spin_orbit_eV": null}, "ground_state": {"method": "r²SCAN", "program": "dft", "energy_above_hull_meV_per_atom": 6, "band_gap_eV": 0.99, "magnetic_order": "antiferromagnetic"}, "run_times": {"this_property": ["HSE06 single point with band energies (12 atoms, 36 k-points, bands at 3 k-points, spin-polarised): 51 s on 16 vCPUs (AMD EPYC)."]}}